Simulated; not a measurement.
{"layers_of": "I", "formula": "I", "series": "Only the coverage changes.", "face": "D0₂₃-ZrAl₃(110)", "about": "Part of a network of reactions for the thermal atomic layer deposition of ZrAl3 on itself. The slab was cut from the crystal at rev-vdW-DF2's lattice (a = 4.007, c = 17.296 Å), and is 8.6 Å thick, with its lowest 57% of atoms held and Al outermost. In rev-vdW-DF2 it had the lowest surface energy of 26 endings of 5 low-index faces that aren't polar, each in its smallest cell, at chemical potentials midway between those of the film's equilibria with its two neighbouring solids. In rev-vdW-DF2's tests of this slab with Cl, CO and an adatom, a finer k-mesh than the energies' moved an energy of adsorption by up to 0.03 eV (1.9%), a wider cell (where the site was the same) by 0.01 eV (0.7%), and more held layers by 0.05 eV (3.6%), where the percentages are of those energies' mean size. The film is taken to be this form of the crystal, though it may grow in another, or be amorphous.", "method": "Plane-wave PAW DFT in our DFT code. rev-vdW-DF2 made the structures and vibrations, from starts that learned potentials proposed, and r²SCAN+rVV10, optB88-vdW and RPBE are single points on those structures. optB88-vdW is close kin to rev-vdW-DF2, so their agreement shows little. RPBE has no dispersion, so it binds large fragments too weakly, to the slab and to each other. A star marks what is adsorbed. Energies are electronic, with no zero-point energy unless they say so. PET-MAD ran with D3 dispersion. The slab is Al66Zr18, with its lowest 48 atoms held, in a cell of 1.47 nm² by 25 Å, with a dipole correction. Its k-mesh is 2×2 shifted for structures and 3×3 shifted for energies, which are extrapolated from a Gaussian smearing of 0.2 eV. Each energy had a search for lower electronic states. rev-vdW-DF2's also tested for a magnet, and the other methods have spin only where it found one. Each layer is the lowest that was found with every copy whole and touching the slab, and with no atom of the slab over about 1.8 Å from its site. It has to repeat with the cell, so an order that doesn't fit is missed. Copies may not come within bonding distance, of about 1.25 single bonds, except by metal, Si or B atoms, or as bare P. Nothing here tests a layer against breaking up, or against a compound of the film.", "known_errors": ["Against 9 binding energies of H, O and small molecules on Ru, Rh and Ir, derived from measurements, the mean absolute error was 0.33 eV (29% of the mean size) in rev-vdW-DF2, 0.49 (43%) in r²SCAN+rVV10, 0.33 (29%) in optB88-vdW and 0.29 (25%) in RPBE. In rev-vdW-DF2, all of them were too strong. RPBE's error is mostly that of NH₃ and two alkanes, which it binds too weakly or not at all. In rev-vdW-DF2, 7 differences between them of over 0.2 eV (0.61 on average) were 25% off, and 100% had the right sign. So rev-vdW-DF2 missed our pass mark (0.2 eV and 25%, with differences under 50% off and 85% right in sign). Trends between faces are barely tested. No measured case had a halogen, a precursor or a large ligand, or was on Mo or a compound.", "Against the 7 densest layers seen in vacuum on Ru and Rh, the mean absolute error was 0.10 of a layer (17% of the mean size) in rev-vdW-DF2, 0.14 (23%) in r²SCAN+rVV10, 0.10 (17%) in optB88-vdW and 0.08 (14%) in RPBE. Ours end where one more molecule binds by under 30 kT, partly at assumed temperatures, and Cl's and Br's were 56% and 31% too dense in rev-vdW-DF2, though slow sticking may limit the measured ones. Against 2 measured falls of binding with coverage on Ru, the mean absolute error was 0.18 eV (41% of the mean size) in rev-vdW-DF2, 0.15 (34%) in r²SCAN+rVV10, 0.18 (40%) in optB88-vdW and 0.07 (16%) in RPBE. So rev-vdW-DF2 met our pass mark (20% in the layers, and 0.2 eV and 50% in the falls). No measured case was of a large ligand, or on Mo or a compound.", "For 42 random fragments and faces, a search twice as long from another seed differed by 0.010 eV a copy on average over 216 counts (4% of their mean change with coverage), and 0.24 at worst, where no atom of the slab had moved by over 0.8 Å. Where one had, it was 0.037 eV a copy on average over 69 counts (11% of their mean change with coverage), and 0.23 at worst.", "In 54 random cases with no spin in the narrower cells, VASP's r²SCAN+rVV10 gave the changes in a copy's mean energy with coverage within 0.011 eV of this program's on average (2.4% of their mean size), and 0.05 eV at worst."], "search": "At each count the learned potential PET-MAD began 64 to 80 relaxations, of ordered and random arrangements and of changes to the lowest. Another learned potential also ranked the lowest, with short anneals. DFT relaxed up to 4 of each count, and a lower one may exist.", "reaction": "½ I2(g) → I*", "how_to_read": "A further copy's energy is the mean for those added since the row before. Structures have z from the clean slab's highest atom. Only the last listed copy vibrates, with everything else still, and it needn't be a typical one.", "clean_face_in_rev-vdW-DF2": {"sides_Å": [[12.13, 0.0], [-0.21, 12.12]], "repeats_of_its_smallest_cell": 3, "work_function_eV": 4.21, "highest_atoms_Å": "Zr 9.42 6.63 -1.50; Zr 5.44 2.59 -1.50; Zr 1.26 10.68 -1.50; Zr 10.65 1.44 -1.50; Zr 6.47 9.53 -1.50; Zr 2.50 5.49 -1.50; Al 0.51 3.47 -1.13; Al 8.45 11.56 -1.13; Al 4.48 7.51 -1.12; Al 7.44 4.61 -1.13; Al 3.46 0.57 -1.13; Al 11.41 8.65 -1.13; Al 4.97 5.06 0.00; Al 1.00 1.02 0.00; Al 8.94 9.10 0.00; Al 6.94 7.06 0.00; Al 2.97 3.02 0.00; Al 10.91 11.10 0.00; Al 12.02 6.06 -0.31; Al 8.05 2.02 -0.31; Al 3.87 10.10 -0.31; Al 10.03 4.04 -0.31; Al 5.85 12.12 -0.31; Al 1.88 8.08 -0.31"}, "layers": [{"copies": 1, "per_nm²": 0.7, "each_further_copy_eV": {"rev-vdW-DF2": -1.99, "r²SCAN+rVV10": -2.12, "optB88-vdW": -2.0, "RPBE": -1.69, "range": "0.43 eV, 22% of their mean size (0.13 eV without RPBE)", "signs": "agree"}, "in_rev-vdW-DF2": {"copies_by_their_bonds": {"I to 2 Al": 1}, "bonds_to_the_slab_Å": {"I–Al": "2.76"}, "mean_bader_charge_e": -0.73, "work_function_eV": 4.31, "largest_move_of_a_slab_atom_Å": 0.13, "the_last_copy's_wavenumbers_cm-1": "33 57 108", "structure_Å": "I 5.95 6.07 2.35"}}, {"copies": 3, "per_nm²": 2.0, "each_further_copy_eV": {"rev-vdW-DF2": -2.0, "r²SCAN+rVV10": -2.14, "optB88-vdW": -2.02, "RPBE": -1.7, "range": "0.44 eV, 22% of their mean size (0.14 eV without RPBE)", "signs": "agree"}, "mean_of_all_copies_eV": {"rev-vdW-DF2": -1.99, "r²SCAN+rVV10": -2.13, "optB88-vdW": -2.01, "RPBE": -1.7}, "in_rev-vdW-DF2": {"copies_by_their_bonds": {"I to 2 Al": 3}, "bonds_to_the_slab_Å": {"I–Al": "2.76"}, "to_the_nearest_other_copy_Å": "5.67", "mean_bader_charge_e": -0.72, "work_function_eV": 4.49, "largest_move_of_a_slab_atom_Å": 0.09, "the_last_copy's_wavenumbers_cm-1": "33 56 110", "structure_Å": "I 5.95 6.07 2.37; I 1.98 2.03 2.37; I 9.92 10.12 2.36"}}, {"copies": 4, "per_nm²": 2.7, "each_further_copy_eV": {"rev-vdW-DF2": -1.61, "r²SCAN+rVV10": -1.74, "optB88-vdW": -1.62, "RPBE": -1.13, "range": "0.61 eV, 40% of their mean size (0.13 eV without RPBE)", "signs": "agree"}, "mean_of_all_copies_eV": {"rev-vdW-DF2": -1.9, "r²SCAN+rVV10": -2.03, "optB88-vdW": -1.92, "RPBE": -1.55}, "in_rev-vdW-DF2": {"copies_by_their_bonds": {"I to 2 Al": 3, "I to 2 Al and 1 Zr": 1}, "bonds_to_the_slab_Å": {"I–Al": "2.76 to 2.78", "I–Zr": "3.39"}, "to_the_nearest_other_copy_Å": "4.42 to 5.21", "mean_bader_charge_e": -0.71, "work_function_eV": 4.42, "largest_move_of_a_slab_atom_Å": 0.21, "the_last_copy_is_bonded": "I to 2 Al", "the_last_copy's_wavenumbers_cm-1": "34 55 108", "structure_Å": "I 1.93 2.04 2.37; I 9.71 2.38 1.70; I 6.02 6.00 2.36; I 9.91 10.16 2.37"}}, {"copies": 6, "per_nm²": 4.1, "each_further_copy_eV": {"rev-vdW-DF2": -1.64, "r²SCAN+rVV10": -1.74, "optB88-vdW": -1.68, "RPBE": -1.26, "range": "0.48 eV, 30% of their mean size (0.10 eV without RPBE)", "signs": "agree"}, "mean_of_all_copies_eV": {"rev-vdW-DF2": -1.81, "r²SCAN+rVV10": -1.94, "optB88-vdW": -1.84, "RPBE": -1.46}, "in_rev-vdW-DF2": {"copies_by_their_bonds": {"I to 2 Al": 5, "I to 2 Al and 1 Zr": 1}, "bonds_to_the_slab_Å": {"I–Al": "2.75 to 2.80", "I–Zr": "3.37"}, "to_the_nearest_other_copy_Å": "4.36 to 5.04", "mean_bader_charge_e": -0.7, "work_function_eV": 4.56, "largest_move_of_a_slab_atom_Å": 0.16, "the_last_copy_is_bonded": "I to 2 Al", "the_last_copy's_wavenumbers_cm-1": "29 46 102", "structure_Å": "I 9.88 10.13 2.35; I 5.93 6.11 2.35; I 2.01 2.00 2.35; I 9.18 2.92 2.16; I 5.58 10.41 1.70; I 1.00 6.94 2.16"}}, {"copies": 7, "per_nm²": 4.8, "each_further_copy_eV": {"rev-vdW-DF2": -1.39, "r²SCAN+rVV10": -1.49, "optB88-vdW": -1.46, "RPBE": -0.83, "range": "0.66 eV, 51% of their mean size (0.10 eV without RPBE)", "signs": "agree"}, "mean_of_all_copies_eV": {"rev-vdW-DF2": -1.75, "r²SCAN+rVV10": -1.87, "optB88-vdW": -1.78, "RPBE": -1.37}, "in_rev-vdW-DF2": {"copies_by_their_bonds": {"I to 2 Al": 3, "I to 2 Al and 1 Zr": 2, "I to 1 Al": 2}, "bonds_to_the_slab_Å": {"I–Al": "2.61 to 2.78", "I–Zr": "3.34"}, "to_the_nearest_other_copy_Å": "4.42 to 5.32", "mean_bader_charge_e": -0.69, "work_function_eV": 4.83, "largest_move_of_a_slab_atom_Å": 0.25, "the_last_copy_is_bonded": "I to 1 Al", "the_last_copy's_wavenumbers_cm-1": "26 31 118", "structure_Å": "I 10.35 5.72 1.65; I 8.05 2.02 2.55; I 6.00 6.11 2.34; I 5.54 10.45 1.65; I 9.89 10.06 2.34; I 1.99 2.02 2.33; I 1.88 8.08 2.55"}}, {"copies": 8, "per_nm²": 5.4, "each_further_copy_eV": {"rev-vdW-DF2": -1.16, "r²SCAN+rVV10": -1.22, "optB88-vdW": -1.15, "RPBE": -0.48, "range": "0.74 eV, 74% of their mean size (0.07 eV without RPBE)", "signs": "agree"}, "mean_of_all_copies_eV": {"rev-vdW-DF2": -1.68, "r²SCAN+rVV10": -1.79, "optB88-vdW": -1.7, "RPBE": -1.26}, "in_rev-vdW-DF2": {"copies_by_their_bonds": {"I to 2 Al and 1 Zr": 3, "I to 2 Al": 3, "I to 1 Al": 2}, "bonds_to_the_slab_Å": {"I–Al": "2.60 to 3.03", "I–Zr": "3.14 to 3.37"}, "to_the_nearest_other_copy_Å": "3.77 to 4.44", "mean_bader_charge_e": -0.67, "work_function_eV": 4.79, "largest_move_of_a_slab_atom_Å": 0.38, "the_last_copy_is_bonded": "I to 2 Al and 1 Zr", "the_last_copy's_wavenumbers_cm-1": "43 70 107", "structure_Å": "I 3.85 10.10 2.56; I 6.39 1.65 1.66; I 10.15 3.56 2.49; I 2.06 2.05 2.33; I 9.74 10.95 2.39; I 5.67 6.01 2.34; I 9.38 7.16 1.71; I 1.55 6.38 1.66"}}, {"copies": 9, "per_nm²": 6.1, "mean_of_all_copies_eV": {"rev-vdW-DF2": -1.64, "r²SCAN+rVV10": -1.74, "optB88-vdW": -1.67, "RPBE": -1.18}, "in_rev-vdW-DF2": {"copies_by_their_bonds": {"I to 2 Al": 4, "I to 2 Al and 1 Zr": 3, "I to 1 Al": 2}, "bonds_to_the_slab_Å": {"I–Al": "2.63 to 3.11", "I–Zr": "3.13 to 3.24"}, "to_the_nearest_other_copy_Å": "3.89 to 4.06", "mean_bader_charge_e": -0.68, "work_function_eV": 4.68, "largest_move_of_a_slab_atom_Å": 1.23, "the_last_copy_is_bonded": "I to 2 Al and 1 Zr", "the_last_copy's_wavenumbers_cm-1": "55 82 115", "structure_Å": "I 10.02 3.77 2.54; I 1.23 6.73 2.04; I 6.31 1.75 1.57; I 4.14 10.12 2.54; I 5.83 6.01 2.31; I 8.74 11.28 2.78; I 9.50 7.58 1.59; I 2.04 2.16 2.31; I 0.33 10.58 1.59"}}, {"copies": 10, "per_nm²": 6.8, "mean_of_all_copies_eV": {"rev-vdW-DF2": -1.55, "r²SCAN+rVV10": -1.64, "optB88-vdW": -1.56, "RPBE": -1.06}, "in_rev-vdW-DF2": {"copies_by_their_bonds": {"I to 2 Al and 1 Zr": 5, "I to 1 Al": 3, "I to 2 Al": 2}, "bonds_to_the_slab_Å": {"I–Al": "2.59 to 3.12", "I–Zr": "3.04 to 3.35"}, "to_the_nearest_other_copy_Å": "3.53 to 4.03", "mean_bader_charge_e": -0.65, "work_function_eV": 4.86, "largest_move_of_a_slab_atom_Å": 1.3, "the_last_copy_is_bonded": "I to 2 Al and 1 Zr", "the_last_copy's_wavenumbers_cm-1": "75 99 117", "structure_Å": "I 4.10 9.99 2.53; I 6.36 1.77 1.61; I 0.53 10.08 1.66; I 5.84 6.04 2.29; I 9.85 4.15 2.58; I 2.42 2.11 2.39; I 1.61 6.25 1.67; I 9.49 7.55 1.49; I 8.04 10.75 3.14; I 10.91 0.94 1.58"}}, {"copies": 11, "per_nm²": 7.5, "mean_of_all_copies_eV": {"rev-vdW-DF2": -1.4, "r²SCAN+rVV10": -1.48, "optB88-vdW": -1.41, "RPBE": -0.89}, "in_rev-vdW-DF2": {"copies_by_their_bonds": {"I to 2 Al and 1 Zr": 5, "I to 1 Al": 5, "I to 2 Al": 1}, "bonds_to_the_slab_Å": {"I–Al": "2.58 to 3.01", "I–Zr": "2.96 to 3.23"}, "to_the_nearest_other_copy_Å": "3.39 to 3.81", "mean_bader_charge_e": -0.64, "work_function_eV": 5.01, "largest_move_of_a_slab_atom_Å": 1.37, "the_last_copy_is_bonded": "I to 1 Al", "the_last_copy's_wavenumbers_cm-1": "51 53 121", "structure_Å": "I 0.24 10.54 1.34; I 6.36 1.84 1.56; I 10.02 3.83 2.48; I 1.15 1.66 2.76; I 10.14 7.35 1.59; I 3.91 11.07 2.31; I 2.01 7.81 2.60; I 6.40 5.60 2.34; I 2.78 4.66 1.63; I 6.99 9.27 1.59; I 9.41 -0.15 3.12"}}], "denser_layers": "With 12 copies DFT's relaxations left no such layer: one of the slab's atoms left its site (6 starts); two copies came within bonding distance (1 start). So the last row is where the search ended, and a real layer may saturate before or after it.", "lower_structures": ["In rev-vdW-DF2, with 11 in the cell, a start in which one of the slab's atoms left its site ended 0.56 eV a cell lower, so that layer is at best metastable."], "whether_the_methods_agree_on_further_copies": {"margin_eV": 0.05, "on_each_member's_sign": {"agree": 6, "disagree": 0}, "on_each_pair's_order": {"agree": 13, "disagree": 0, "too_close_to_tell": 2}}, "doubts": ["Some of these results are doubtful; see the notes after them."], "notes_on_the_results": {"doubts": ["With 9, 10, 11 in the cell, atoms of the slab move by up to 1.4 Å, which the listed structures don't show. So those energies include a lifting of atoms or a rebuilding of the face, which wasn't searched for itself. They can lie several eV a cell above the lowest, so no further copy's energy is listed between such a row and the next."]}, "run_times": ["a search for a fragment's layers with the learned potential PET-MAD (99 atoms): 3,563 s on 16 vCPUs (Intel Xeon).", "anneals by molecular dynamics, and relaxations with a learned potential, and not DFT, 10 runs (85 to 96 atoms): 86 to 120 s each on one shared H100.", "relaxations with a learned potential, and not DFT, 10 runs (85 to 96 atoms): 1 to 4 s each on one shared H100.", "rev-vdW-DF2 relaxation of a slab in our DFT code, 45 runs (84 to 96 atoms): 34 to 547 s each on 16 vCPUs (AMD EPYC, Intel Xeon).", "rev-vdW-DF2 single point on a slab in our DFT code, with a search for lower electronic states, 11 runs (84 to 95 atoms): 63 to 502 s each on 16 vCPUs (AMD EPYC, Intel Xeon).", "r²SCAN+rVV10 single point on a slab in our DFT code, with a search for lower electronic states, 10 runs (84 to 95 atoms): 99 to 407 s each on 16 vCPUs (AMD EPYC, Intel Xeon).", "optB88-vdW single point on a slab in our DFT code, with a search for lower electronic states, 10 runs (84 to 95 atoms): 32 to 82 s each on 16 vCPUs (AMD EPYC, Intel Xeon).", "RPBE single point on a slab in our DFT code, with a search for lower electronic states, 10 runs (84 to 95 atoms): 27 to 110 s each on 16 vCPUs (AMD EPYC, Intel Xeon).", "rev-vdW-DF2 force constants of an adsorbate by finite differences in our DFT code, 9 runs (85 to 95 atoms): 63 to 262 s each on 16 vCPUs (AMD EPYC, Intel Xeon)."]}